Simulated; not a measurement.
{"formula": "K2FeBr4", "space_group": "P-1", "property": "electric field gradients and quadrupole couplings", "method": {"name": "r²SCAN+U+rVV10 (U = 2.5 eV on Fe)", "program": "dft", "known_error": "In our tests on 74 crystals, none a known magnet or with a U, 83 quadrupole couplings lay typically 10% from the measured ones, but small ones can be far off, and in four salts with nearly degenerate d orbitals Fe's Mössbauer splittings were mostly 1.6 to 3 times too large."}, "notes": ["The gradients are for atoms at rest. Vzz is the tensor's principal value of largest size. A coupling is the size of eQVzz/h, for the isotope's tabulated quadrupole moment Q (Stone, IAEA, INDC(NDS)-0833, 2021). A site's number counts its element's sites in the structure's order.", "The gradients are those of the magnetic state, whose order, uneven filling of the orbitals or slight distortion can give a site a gradient or an asymmetry that the structure's symmetry forbids. Where it makes a site's atoms differ, the largest is given. An NQR line leaves out the hyperfine field of that order, which would split it.", "The remaining notes are on the crystal's structure and ground state.", "In our tests on five chlorides and bromides, the gap in r²SCAN with a U was up to 1.5 eV too narrow.", "r²SCAN+U+rVV10 can choose the wrong magnetic order, or give one to a crystal that really has none.", "With a U, an order of the d orbitals can distort a crystal far more than it really does."], "caution": "Some of these results are doubtful; see the notes after them.", "values": {"sites": {"K1": {"Vzz_1e21_V_per_m2": -0.95, "asymmetry": 0.52, "isotope": "39K", "quadrupole_coupling_size_MHz": 1.39, "highest_NQR_line_MHz": 0.725}, "K2": {"Vzz_1e21_V_per_m2": -0.6, "asymmetry": 0.82, "isotope": "39K", "quadrupole_coupling_size_MHz": 0.874, "highest_NQR_line_MHz": 0.483}, "Fe": {"Vzz_1e21_V_per_m2": 19.5, "asymmetry": 0.04}, "Br1": {"Vzz_1e21_V_per_m2": 12.7, "asymmetry": 0.29, "Vzz_axis": "towards a neighbouring Fe", "isotope": "79Br", "quadrupole_coupling_size_MHz": 94.4, "highest_NQR_line_MHz": 47.9}, "Br2": {"Vzz_1e21_V_per_m2": 12.7, "asymmetry": 0.26, "Vzz_axis": "towards a neighbouring Fe", "isotope": "79Br", "quadrupole_coupling_size_MHz": 94.7, "highest_NQR_line_MHz": 47.9}, "Br3": {"Vzz_1e21_V_per_m2": 16.8, "asymmetry": 0.01, "Vzz_axis": "towards a neighbouring Fe", "isotope": "79Br", "quadrupole_coupling_size_MHz": 126, "highest_NQR_line_MHz": 62.9}, "Br4": {"Vzz_1e21_V_per_m2": 17.1, "asymmetry": 0.15, "Vzz_axis": "towards a neighbouring Fe", "isotope": "79Br", "quadrupole_coupling_size_MHz": 127, "highest_NQR_line_MHz": 64.0}}}, "structure": {"cell": {"a": 7.269, "b": 7.391, "c": 8.939, "alpha": 89.46, "beta": 71.49, "gamma": 89.14}, "sites": [["K", "2i", 0.2169, 0.2278, 0.446], ["K", "2i", 0.2576, 0.2667, 0.9351], ["Fe", "2i", 0.2319, 0.7489, 0.6971], ["Br", "2i", 0.002, 0.4963, 0.7448], ["Br", "2i", 0.0017, 0.9961, 0.2285], ["Br", "2i", 0.4099, 0.763, 0.4146], ["Br", "2i", 0.4185, 0.7349, 0.8805]], "relaxed_in": "r²SCAN+U+rVV10 (U = 2.5 eV on Fe)", "starting_structure": "a calculated one from the Alexandria database"}, "ground_state": {"method": "r²SCAN+U+rVV10", "program": "dft", "energy_above_hull_meV_per_atom": 29, "magnetic_order": "antiferromagnetic"}, "notes_on_the_results": {"notes": ["By Löwdin's projections, Br2's p orbital along the axis of Vzz holds 1.81 electrons, and the two across it 1.93 each on average; Br3's p orbital along the axis of Vzz holds 1.80 electrons, and the two across it 1.94 each on average; Br4's p orbital along the axis of Vzz holds 1.80 electrons, and the two across it 1.94 each on average. These counts move charge from anions to cations, so they compare only between sites with like neighbours, and to about 0.03 electron. In our tests an imbalance of under 0.2 electron followed the gradient poorly.", "Where the asymmetry is near 1, Vzz's sign and axis say little.", "The remaining notes are on the crystal's structure and ground state.", "The crystal's relaxation began in space group P2_1/m with 14 atoms in the primitive cell, and didn't keep that symmetry.", "The electrons with a U may settle in several states, and this is the lowest that a search found in this cell."]}, "run_times": {"this_property": ["r²SCAN+U+rVV10 single point with electric field gradients (28 atoms, 60 k-points, spin-polarised): 1.8 min on 16 vCPUs (Intel Xeon).", "r²SCAN+U+rVV10 single point (28 atoms, 60 k-points, spin-polarised): 2.4 min on 16 vCPUs (Intel Xeon).", "Together these used 67 vCPU-minutes."]}}